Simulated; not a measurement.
{"formula": "MgAl2O4", "space_group": "Fd-3m", "property": "a dopant's or impurity's charge states, levels and formation energy", "of": {"defect": "Ca on Al's site"}, "series": ["Guests on Al's site in MgAl2O4 (Fd-3m)", "Ca on Al's site in different crystals"], "results": {"r²SCAN": {"method": {"name": "r²SCAN supercell at one k-point, searched from several starting structures in PBEsol, corrected for its size, and set against HSE06's band edges, with the energies of the states that are stable or nearly so from a larger supercell of 182 atoms", "program": "VASP 6.6.1 for the supercells and the alignment of the band edges, and our DFT code for the host's permittivities, gap in HSE06 and competing phases, with our own scripts for the search, the relaxations and the size correction", "known_error": "As it's run here, 23 levels of single acceptors were 0.20 eV from measured ones on average, or 48% of their mean depth, and mostly too deep. It gave no value for 1 more, which may be the harder ones. The tests of the method as it's run here weren't blind: the calculation, and our rules for which values count, were refined after results on those cases had been seen, though nothing was fitted to them. With earlier builds and no larger supercell, a blind test missed our pass mark on 15 acceptors, whose depths were 0.20 eV from measured ones on average (75% of the mean depth), and mostly too large. Localised holes have come out as much as 0.8 eV too deep, which for Zn in Ga₂O₃ was 108% of the measured depth. Formation energies were checked only for 8 interstitial 3d metals in Si, and were 0.43 eV (16%) from measured ones on average, and mostly too low.", "formation_energies": "They are VASP's, all lowered by 0.13 eV, which is our DFT code's difference from it on single points at a charge of −1, each with its own elements. That is because VASP's PAW files here are lighter."}, "values": {"host_band_gap_in_HSE06_eV": 7.18, "stable_charges": [0, -1], "further_charges_may_be_stable": true, "transition_levels": [{"charges": "0/-1", "rests_on": "the carrier's orbital in the distorted cell without it, which avoids self-interaction", "above_valence_band_eV": 1.69, "below_conduction_band_eV": 5.5, "kind": "hole localised at the defect"}], "formation_energy_with_fermi_level_at_valence_band_top_eV": {"0": 3.09, "-1": 4.78}, "formation_energy_with_fermi_level_in_mid_gap_eV": 1.19, "growth_for_these_energies": {"favours_the_defect": "most", "chemical_potentials_from_elements_at_0_K_eV": {"Ca": -5.35, "Al": -6.77}, "in_equilibrium_with": ["O₂ gas at 1000 K and 1 bar", "solid MgO from the Materials Project", "solid Ca₅Al₆O₁₄ from the Materials Project"]}, "unpaired_electrons": {"0": 1, "-1": 0}, "capture_of_a_carrier": {"charge_before": 0, "captures": "electron", "zero_phonon_line_eV": 5.5, "relaxation_energy_eV": 1.13, "mean_phonon_energy_meV": 76, "huang_rhys_factor": 14.9, "classical_barrier_to_nonradiative_capture_eV": 4.22, "emission_peak_if_radiative_eV": 4.37, "emission_width_at_300_K_eV": 0.73}}, "bader_charges": {"method": "Bader's partition of r²SCAN's density in our DFT code, on VASP's structures and spins, in units of e. They are usually much smaller than formal charges.", "by_the_cell's_charge": {"−1": {"guest": 1.5, "atom_that_it_replaces": 2.59, "nearest_neighbours": [{"element": "O", "count": 6, "mean_charge": -1.69, "in_the_perfect_crystal": -1.73}]}}}, "second_code": {"method": "Our DFT code repeated the stable states in r²SCAN as single points on VASP's structures and spins, with its own PAW files and its own energies of the elements. It then searched each for a lower electronic state, with the spin free and the atoms held. The structures, the band edges, any change in a larger supercell and any hydrogen-like estimate are taken from the first calculation, so those aren't checked. For a localised carrier only the closed shell at its structure was repeated, since its energy is taken from that.", "levels_above_valence_band": {"(0/−1)": {"VASP_eV": 1.69, "dft_eV": 1.68, "difference_as_percent_of_the_gap": -0.1}}, "formation_energy_from_the_elements_in_mid_gap": {"VASP_eV": 2.73, "dft_eV": 2.61, "difference_as_percent": -4.6}, "search_by_charge": {"−1": "It found no state more than 0.05 eV lower."}}}, "HSE06": {"method": {"name": "HSE06 supercell at one k-point, with the atoms relaxed from where r²SCAN left them after a search in PBEsol, and also from where the other hybrid did, and corrected for its size, with r²SCAN's changes of energy in a larger supercell of 182 atoms", "program": "Our DFT code, after the semilocal runs in VASP 6.6.1, with our own scripts for the search, the relaxations and the size correction", "known_error": "As it's run here, 22 levels of single acceptors were 0.12 eV from measured ones on average, or 29% of their mean depth. It gave no value for 2 more, which may be the harder ones. The tests of the method as it's run here weren't blind: the calculation, and our rules for which values count, were refined after results on those cases had been seen, though nothing was fitted to them. It usually binds a localised hole less deeply than the study in r²SCAN does."}, "values": {"host_band_gap_eV": 7.18, "stable_charges": [1, 0, -1], "further_charges_may_be_stable": true, "transition_levels": [{"charges": "+1/0", "above_valence_band_eV": 0.35, "below_conduction_band_eV": 6.83}, {"charges": "0/-1", "above_valence_band_eV": 0.81, "below_conduction_band_eV": 6.37}], "capture_of_a_carrier": {"charge_before": 0, "captures": "electron", "zero_phonon_line_eV": 6.37, "relaxation_energy_eV": 1.11, "mean_phonon_energy_meV": 75, "huang_rhys_factor": 14.7, "classical_barrier_to_nonradiative_capture_eV": 6.24, "emission_peak_if_radiative_eV": 5.26, "emission_width_at_300_K_eV": 0.72}}}, "DD-RSH-CAM": {"method": {"name": "DD-RSH-CAM supercell at one k-point, with the atoms relaxed from where r²SCAN left them after a search in PBEsol, and also from where the other hybrid did, and corrected for its size, with r²SCAN's changes of energy in a larger supercell of 182 atoms", "program": "Our DFT code, after the semilocal runs in VASP 6.6.1, with our own scripts for the search, the relaxations and the size correction", "known_error": "As it's run here, 20 levels of single acceptors were 0.53 eV from measured ones on average, or 122% of their mean depth, and mostly too deep. We count that as a miss. It gave no value for 4 more, which may be the harder ones. The tests of the method as it's run here weren't blind: the calculation, and our rules for which values count, were refined after results on those cases had been seen, though nothing was fitted to them. Localised holes have come out over 1 eV too deep, which for Li in MgO is over 150% of the measured depth."}, "values": {"host_band_gap_eV": 9.23, "stable_charges": [1, 0, -1], "further_charges_may_be_stable": true, "transition_levels": [{"charges": "+1/0", "above_valence_band_eV": 1.91, "below_conduction_band_eV": 7.33}, {"charges": "0/-1", "above_valence_band_eV": 2.37, "below_conduction_band_eV": 6.87}], "capture_of_a_carrier": {"charge_before": 0, "captures": "electron", "zero_phonon_line_eV": 6.87, "relaxation_energy_eV": 1.56, "mean_phonon_energy_meV": 73, "huang_rhys_factor": 21.5, "classical_barrier_to_nonradiative_capture_eV": 4.52, "emission_peak_if_radiative_eV": 5.31, "emission_width_at_300_K_eV": 0.84}}}}, "agreement": "The functionals r²SCAN, HSE06 and DD-RSH-CAM agree that this defect can turn negative (an acceptor level), but not on whether it can also turn positive (a donor level): in r²SCAN it is stable at a charge of 0 and −1; in HSE06 and DD-RSH-CAM at +1, 0 and −1. A level counts here however deep it is, and needn't dope the crystal. Further charges may be stable in each. Of the levels that can be compared, (+1/0) differs most: HSE06 and DD-RSH-CAM put it 5% and 21% of the way up their gaps, and differ by 16% of the gap. These results aren't independent: the hybrids start from r²SCAN's structures and spins, or from each other's, and try no other charge, and r²SCAN takes HSE06's band edges.", "formation_energy_from_the_elements_in_mid_gap": {"about": "The guest comes from its element at 0 K, and any atom that it replaces returns to its own, so no compound limits their chemical potentials. The Fermi level is in the middle of HSE06's gap, and each method has its own lowest charge there. The elements have r²SCAN's structures and magnetic orders in each method, but for weak moments and moves worth under 0.05 eV, and any change that r²SCAN found in a larger supercell is added in each. Unless it's noted otherwise, the r²SCAN and rev-vdW-DF2 values are VASP's, shifted by our DFT code's difference from it on single points in r²SCAN. The HSE06 value comes from the same code and supercells as its levels, with no dispersion forces. The rev-vdW-DF2 value comes from single points in VASP on r²SCAN's structures and spins, at each charge within 0.5 eV of the lowest in r²SCAN. HSE06's and rev-vdW-DF2's formation energies haven't been checked against measurements.", "r²SCAN": {"program": "VASP, shifted towards our DFT code", "charge": -1, "energy_eV": 2.61}, "HSE06": {"program": "our DFT code", "charge": -1, "energy_eV": 2.66, "by_charge_with_fermi_level_at_valence_band_top_eV": {"+1": 5.09, "0": 5.44, "−1": 6.25}}, "rev-vdW-DF2": {"program": "VASP, shifted towards our DFT code", "charge": -1, "energy_eV": 2.49}, "agreement": {"on_the_sign": "they agree", "spread_eV": 0.17, "spread_as_percent_of_the_mean_size": 7}}, "explaining_quantities": {"about": "These are for the first supercell, and the charges that came out stable, except those whose energy is only an estimate. Each functional relaxes from the last one's structure, and stops once it's predicted to gain under 8 meV more (16 in r²SCAN, after its first step), so distances may be a few hundredths of an Å off its own minimum, or still the last one's. One k-point can split bonds that should be equal, by as much as 6% for a soft centre in a narrow gap, and so a splitting of that size doesn't show a real distortion. A guest's move off its site may be false too. Orbitals are Kohn–Sham ones at the supercell's one k-point, which misses the band edges, and count from that functional's own valence-band top with no correction for the cell's charge, so they aren't transition levels. The nearest atoms needn't all be bonded.", "host_band_edges_on_r²SCAN's_structure_with_the_mean_potentials_aligned": {"r²SCAN": {"valence_band_top_eV": 0.0, "conduction_band_bottom_eV": 6.2}, "HSE06": {"valence_band_top_eV": -0.86, "conduction_band_bottom_eV": 6.32}}, "host_static_permittivity_in_r²SCAN_principal_values": [8.0, 8.0, 8.0], "r²SCAN": {"moments_and_shares": "within VASP's atomic spheres", "nearest_atoms_of_the_replaced_atom_Å": {"O": [1.92, 1.92, 1.92, 1.92, 1.92, 1.92]}, "by_charge": {"0": {"nearest_atoms_Å": {"O": [2.15, 2.18, 2.19, 2.19, 2.2, 2.25]}, "guest_off_its_site_Å": 0.02, "largest_move_of_a_host_atom_Å": 0.34, "percent_of_the_trapped_carrier_on_the_guest": 4}, "-1": {"nearest_atoms_Å": {"O": [2.21, 2.21, 2.21, 2.21, 2.22, 2.22]}, "guest_off_its_site_Å": 0.0, "largest_move_of_a_host_atom_Å": 0.33, "the_cell's_moment_μB": 0, "highest_filled_orbital": {"eV": 0.39, "percent_on_the_guest": 2}, "lowest_empty_orbital": {"eV": 6.97, "percent_on_the_guest": 4}}}}, "HSE06": {"moments_and_shares": "Hirshfeld's and Voronoi's, in our DFT code", "nearest_atoms_of_the_replaced_atom_Å": {"O": [1.92, 1.92, 1.92, 1.92, 1.92, 1.92]}, "by_charge": {"+1": {"nearest_atoms_Å": {"O": [2.15, 2.15, 2.17, 2.17, 2.25, 2.26]}, "guest_off_its_site_Å": 0.03, "largest_move_of_a_host_atom_Å": 0.36, "the_cell's_moment_μB": 2, "moment_on_the_guest_μB": 0.06, "highest_filled_orbital": {"eV": -0.05, "percent_on_the_guest": 2}, "lowest_empty_orbital": {"eV": 1.18, "percent_on_the_guest": 4}}, "0": {"nearest_atoms_Å": {"O": [2.15, 2.17, 2.18, 2.19, 2.19, 2.26]}, "guest_off_its_site_Å": 0.02, "largest_move_of_a_host_atom_Å": 0.35, "the_cell's_moment_μB": 1, "moment_on_the_guest_μB": 0.03, "highest_filled_orbital": {"eV": 0.14, "percent_on_the_guest": 2}, "lowest_empty_orbital": {"eV": 1.24, "percent_on_the_guest": 3}}, "-1": {"nearest_atoms_Å": {"O": [2.19, 2.19, 2.19, 2.19, 2.2, 2.2]}, "guest_off_its_site_Å": 0.0, "largest_move_of_a_host_atom_Å": 0.31, "the_cell's_moment_μB": 0, "highest_filled_orbital": {"eV": 0.35, "percent_on_the_guest": 2}, "lowest_empty_orbital": {"eV": 8.0, "percent_on_the_guest": 2}}}}, "DD-RSH-CAM": {"moments_and_shares": "Hirshfeld's and Voronoi's, in our DFT code", "nearest_atoms_of_the_replaced_atom_Å": {"O": [1.91, 1.91, 1.91, 1.91, 1.91, 1.91]}, "by_charge": {"+1": {"nearest_atoms_Å": {"O": [2.13, 2.13, 2.16, 2.16, 2.28, 2.28]}, "guest_off_its_site_Å": 0.04, "largest_move_of_a_host_atom_Å": 0.35, "the_cell's_moment_μB": 2, "moment_on_the_guest_μB": 0.07, "highest_filled_orbital": {"eV": -0.12, "percent_on_the_guest": 1}, "lowest_empty_orbital": {"eV": 4.37, "percent_on_the_guest": 5}}, "0": {"nearest_atoms_Å": {"O": [2.14, 2.18, 2.19, 2.19, 2.19, 2.31]}, "guest_off_its_site_Å": 0.04, "largest_move_of_a_host_atom_Å": 0.36, "the_cell's_moment_μB": 1, "moment_on_the_guest_μB": 0.03, "highest_filled_orbital": {"eV": 0.1, "percent_on_the_guest": 2}, "lowest_empty_orbital": {"eV": 4.59, "percent_on_the_guest": 5}}, "-1": {"nearest_atoms_Å": {"O": [2.19, 2.19, 2.19, 2.19, 2.2, 2.2]}, "guest_off_its_site_Å": 0.0, "largest_move_of_a_host_atom_Å": 0.31, "the_cell's_moment_μB": 0, "highest_filled_orbital": {"eV": 0.31, "percent_on_the_guest": 2}, "lowest_empty_orbital": {"eV": 10.11, "percent_on_the_guest": 2}}}}}, "structure": {"host": {"relaxed_in": "r²SCAN", "relaxed_by": "our DFT code", "origin_choice": 2, "cell": {"a": 8.085}, "sites": [["Mg", "8a", 0.125, 0.125, 0.125], ["Al", "16d", 0.5, 0.5, 0.5], ["O", "32e", 0.2636, 0.2636, 0.2636]], "starting_structure": "a measured one from the Crystallography Open Database"}, "defect_in_r²SCAN": {"supercell_vectors_Å": [[-8.085, -4.042, 4.042], [-4.042, 4.042, 8.085], [-4.042, 8.085, -4.042]], "the_16_nearest_atoms_from_the_guest_by_charge_Å": {"0": [["O", 2.14, 0.19, 0.18], ["O", 0.19, 0.2, 2.16], ["O", -0.23, -0.21, -2.17], ["O", 0.19, 2.17, 0.19], ["O", -0.23, -2.18, -0.21], ["O", -2.23, -0.21, -0.21], ["Al", 2.06, 0.05, 2.07], ["Al", 2.07, 2.07, 0.04], ["Al", 0.05, 2.07, 2.08], ["Al", -0.05, -2.09, -2.09], ["Al", -2.06, -0.08, -2.18], ["Al", -2.06, -2.19, -0.07], ["Mg", 0.98, 1.01, -3.05], ["Mg", 3.04, -1.02, -1.02], ["Mg", 1.0, -3.06, 1.0], ["Mg", -1.01, -1.02, 3.05]], "-1": [["O", 2.19, 0.21, 0.21], ["O", -2.19, -0.21, -0.21], ["O", -0.21, -0.21, -2.19], ["O", 0.21, 0.21, 2.19], ["O", 0.21, 2.2, 0.21], ["O", -0.21, -2.2, -0.21], ["Al", -2.07, -0.06, -2.07], ["Al", 2.07, 0.06, 2.07], ["Al", 2.08, 2.08, 0.05], ["Al", 0.05, 2.08, 2.08], ["Al", -0.05, -2.08, -2.08], ["Al", -2.08, -2.08, -0.05], ["Mg", 1.0, 1.01, -3.04], ["Mg", 3.04, -1.01, -1.0], ["Mg", -1.0, -1.01, 3.04], ["Mg", -3.04, 1.01, 1.0]]}}}, "notes": {"on all the methods": ["Charges from +1 to −1 were calculated, in a supercell of 84 atoms whose images lie 9.9 Å apart. There, at one mean-value k-point, away from Γ, VASP relaxed 18 defect structures with PBEsol, and then, with r²SCAN, the best at each charge that the defect held. A relaxation stops, often at its first step in the second functional, once it is predicted to gain under 4 meV more in the first or 8 meV in the second (16 after its first step), and that gain is counted. One that runs out of steps may have up to 50 meV left. The size correction (after Kumagai and Oba) uses a static permittivity of 8.0. Of the structures in PBEsol, 4 began from random distortions, at a charge of −1. Where PBEsol left other forms near the best there, the lowest few were relaxed in r²SCAN too. That stage found no clearly lower state that is counted.", "Only the nearest neighbours are listed, so longer bonds may be left out.", "Every value leaves out spin–orbit coupling, which in r²SCAN hardly changes the host's gap.", "The host was relaxed with its symmetry kept. On a coarser k-mesh that both codes took, VASP's gap with the supercell's PAW files differs from our DFT code's in HSE06 by −0.018 eV (−0.3%), and in DD-RSH-CAM by −0.079 eV (−0.9%). The conduction-band bottom is set by our DFT code's gap, so depths below it from VASP's cells would change by as much against VASP's own.", "DD-RSH-CAM's share of exact exchange comes from the electronic permittivity in r²SCAN, and wasn't made self-consistent. Fitted to the screening in the random-phase approximation on r²SCAN's bands, its inverse range is 1.50 Å⁻¹.", "The search can still miss a lower structure. In 91 settled defects of a random sample, twelve further random starting structures at each charge that they held lowered the least energy at some Fermi level by over 0.1 eV in 11, in r²SCAN's first supercell. The median of those falls was 0.4 eV (17% of the gap), and the largest 1.9 eV. Counting unstable charges too, 27 of 424 states fell by over 0.1 eV. This record's values include no such further random structures.", "To scale any error here, 0.1 eV is 1.4% of this crystal's gap in HSE06. The tests and other runs of ours that the methods' notes cite mostly used earlier builds of the programs."], "on r²SCAN": ["Aligned by the mean electrostatic potential, HSE06's valence-band top lies 0.86 eV below r²SCAN's, and its conduction-band bottom 0.11 eV above r²SCAN's, whose gap is 6.20 eV with the supercell's settings. Unless it is said below, a deep level stays put while those edges move, so its depth changes by that edge's shift.", "With r²SCAN, VASP also relaxed the states that are stable or nearly so in a larger supercell, of 182 atoms whose images lie 12.8 Å apart, and corrected them likewise. That changed their energies by −0.10 eV at 0 with the hole trapped and −0.12 eV at −1. The results include those changes, while the structures and the relaxation that follows a capture are the first cell's. Any other charge takes the change of the nearest one that was repeated without a trapped carrier. Counting from the valence-band top, the first cell alone gave (0/−1) at 1.71 eV. A still larger cell might move the formation energy by up to as much again, either way.", "At the level (0/−1) the hole is localised on a single O (one with 2 Al, 1 Ca and 1 Mg neighbours). Its energy is taken from the orbital that it empties, in the distorted cell with that orbital filled, since r²SCAN would spread it out, and moves with the valence-band top from r²SCAN to HSE06. It isn't known whether the defect can turn positive, since no starting structure put a second hole into the first one's distortion.", "At a charge of −1, it has 6 O at 2.21 Å, where Al had 6 O at 1.92 Å. At a charge of 0 the defect has the localised hole. 71% of its orbital is on one O, with 6% on another O nearby. The first O's 2 bonds to Al, of 1.87 Å, lengthen by 0.11 Å, its bond to Mg, of 1.92 Å, lengthens by 0.10 Å, and its bond to Ca, of 2.21 Å, lengthens by 0.04 Å.", "At a charge of 0 the defect can capture an electron from the conduction-band bottom, which frees 5.50 eV. The atoms then move, by 1.2 amu^½ Å in mass-weighted distance, and give 1.13 eV to phonons, so the emission peaks at 4.37 eV. Of that relaxation, 0.44 eV is the correction for the cell's size, mostly for the ions' polarisation beyond it. The motion and its forces are only those within the cell. By the forces that set off that motion, the phonons' mean energy is 76 meV, and so the Huang–Rhys factor is 15. That makes the band 0.69 eV wide at half its height in the cold, and 0.73 eV at 300 K. The two states' parabolas cross 4.2 eV up, which is the classical barrier to capture without light. Any error in HSE06's gap passes into these energies. Stiff modes rule the phonons' mean energy, so the Huang–Rhys factor is a lower bound. In our tests of an earlier version of this method in GaN, emission peaks were 0.15 to 0.9 eV too low, or 4 to 26% of its gap.", "By this method a hole also traps itself in the perfect crystal, by 0.67 eV, so no more than the rest of its depth binds it to the defect.", "O₂ is taken as no richer than at 1000 K and 1 bar, and all else is at 0 K. With the Fermi level less than 2.41 eV below the conduction-band bottom its energy is below zero, so it would form until it had pushed the Fermi level back.", "The supercell's shape and volume were held, and the strain around this Ca reaches its images, so the formation energies may be too high or too low.", "HSE06 often makes so wide a gap too narrow, by a few tenths of an eV or, in the widest, by over 2 eV, so levels may lie further from one edge or both than is given, and one just inside the true gap may be missed. The edges' error also passes into the formation energies of charged states, and of those with a shallow or localised carrier.", "The chemical potentials rest on energies at 0 K in r²SCAN, by our DFT code, of the elements, the host and any competing phases, each relaxed within its symmetry and searched for lower magnetic states in small cells. Those phases were picked from lists of known and predicted crystals by earlier calculations and learned potentials' estimates, so one may have been missed. Unmeasured cells that seem to be only the host with a little of the guest weren't counted."], "on HSE06": ["Our DFT code then relaxed the perfect cell and five of the defect's structures in HSE06, on the same lattice. The perfect cell's atoms hardly moved. The valence-band top and the gap of 7.18 eV are HSE06's by our DFT code for the crystal's own cell, whose atoms were relaxed likewise, but on a k-mesh and with its symmetry kept. That hardly changed the gap.", "At each structure's end our DFT code searched for a lower electronic state, with the net spin free. The atoms were held in that search, so it can miss a state that is lower only once they have moved. For the states that count it found none more than 0.03 eV lower.", "At a charge of +1 the defect was also relaxed from the structure and spin that it has in DD-RSH-CAM, which gave the state that counts, whose gain on relaxing is from there.", "With r²SCAN, VASP also relaxed the states that are stable or nearly so in a larger supercell, of 182 atoms whose images lie 12.8 Å apart, and corrected them likewise. That changed their energies by −0.10 eV at 0 and −0.12 eV at −1. HSE06 wasn't run in that cell, and its energies at those charges are given the same changes. Any other charge takes the change of the nearest one that was repeated without a trapped carrier. Where its own hole is spread and not trapped, that state takes the change of the one without it.", "As the Fermi level rises through the gap, the defect's charge goes from +1 to 0, then −1. (+1/0) lies 0.35 eV above the valence-band top and 6.83 eV below the conduction-band bottom. (0/−1) lies 0.81 eV above the valence-band top and 6.37 eV below the conduction-band bottom.", "Counting from the valence-band top, the study from r²SCAN's energies, in the same gap, has (0/−1) at 1.69 eV. That study's energy at a charge of 0 isn't plain r²SCAN's, whose self-interaction tends to spread a carrier. The trapped hole's energy is taken from its orbital, as calculated in the same structure without that carrier.", "At a charge of −1, it has 6 O at 2.20 Å, where Al had 6 O at 1.92 Å. At a charge of 0, with one unpaired electron and 63% of the atoms' spin on one O, it has 6 O at 2.15 to 2.26 Å, where Al had 6 O at 1.92 Å. At a charge of +1, with two unpaired electrons and 66% of the atoms' spin on two O, it has 6 O at 2.15 to 2.26 Å, where Al had 6 O at 1.92 Å.", "The defect's own relaxation in HSE06 gained 0.07 eV at +1, 0.00 eV at 0 and 0.02 eV at −1. With self-interaction taken out, the study in r²SCAN traps a hole 1.69 eV from the valence-band top, at a charge of 0. Methods can differ by half an eV or more on such a carrier, even on one structure.", "At a charge of 0 the defect can capture an electron from the conduction-band bottom, which frees 6.37 eV. The atoms then move, by 1.3 amu^½ Å in mass-weighted distance, and give 1.11 eV to phonons, so the emission peaks at 5.26 eV. Of that relaxation, 0.43 eV is the correction for the cell's size, mostly for the ions' polarisation beyond it. The motion and its forces are only those within the cell. By the forces that set off that motion, the phonons' mean energy is 75 meV, and so the Huang–Rhys factor is 15. That makes the band 0.68 eV wide at half its height in the cold, and 0.72 eV at 300 K. The two states' parabolas cross 6.2 eV up, which is the classical barrier to capture without light. Any error in HSE06's gap passes into these energies. Stiff modes rule the phonons' mean energy, so the Huang–Rhys factor is a lower bound. This hybrid's light, as it's calculated here, wasn't checked against measurement.", "No starting structure put a second hole into the first one's distortion, so a state with two may lie lower than any here, which would deepen its level or add one.", "HSE06 often makes so wide a gap too narrow, by a few tenths of an eV or, in the widest, by over 2 eV, so levels may lie further from one edge or both than is given, and one just inside the true gap may be missed.", "The search can miss holes that are trapped on separate anions, and the hybrid was given a further start for them only where its notes say so, on one choice of atoms. So a state with several holes may lie lower than any here, by some tenths of an eV or more, which would move or add levels on the valence band's side."], "on DD-RSH-CAM": ["Our DFT code then relaxed the perfect cell and five of the defect's structures in DD-RSH-CAM, on the same lattice. The perfect cell's atoms moved by up to 0.01 Å, which gained 0.05 eV, and the defect's structures were given the same moves beforehand. The valence-band top and the gap of 9.24 eV are DD-RSH-CAM's by our DFT code for the crystal's own cell, whose atoms were relaxed likewise, but on a k-mesh and with its symmetry kept. That narrowed the gap by 0.02 eV. DD-RSH-CAM's share of exact exchange falls from 100% at short range to 34% at long range, which is the inverse of the crystal's electronic permittivity, and is half way between at 0.3 Å.", "At each structure's end our DFT code searched for a lower electronic state, with the net spin free. The atoms were held in that search, so it can miss a state that is lower only once they have moved. For the states that count it found none more than 0.03 eV lower.", "At a charge of +1 the defect was also relaxed from the structure and spin that it has in HSE06, which gave no clearly lower state that it holds tightly.", "With r²SCAN, VASP also relaxed the states that are stable or nearly so in a larger supercell, of 182 atoms whose images lie 12.8 Å apart, and corrected them likewise. That changed their energies by −0.10 eV at 0 and −0.12 eV at −1. DD-RSH-CAM wasn't run in that cell, and its energies at those charges are given the same changes. Any other charge takes the change of the nearest one that was repeated without a trapped carrier. Where its own hole is spread and not trapped, that state takes the change of the one without it.", "As the Fermi level rises through the gap, the defect's charge goes from +1 to 0, then −1. (+1/0) lies 1.91 eV above the valence-band top and 7.33 eV below the conduction-band bottom. (0/−1) lies 2.37 eV above the valence-band top and 6.87 eV below the conduction-band bottom.", "Counting from the valence-band top, the study from r²SCAN's energies, in HSE06's gap of 7.2 eV, has (0/−1) at 1.69 eV. That puts (0/−1) 5.50 eV below HSE06's conduction-band bottom. That study's energy at a charge of 0 isn't plain r²SCAN's, whose self-interaction tends to spread a carrier. The trapped hole's energy is taken from its orbital, as calculated in the same structure without that carrier.", "At a charge of −1, it has 6 O at 2.20 Å, where Al had 6 O at 1.91 Å. At a charge of 0, with one unpaired electron and 83% of the atoms' spin on one O, it has 6 O at 2.14 to 2.31 Å, where Al had 6 O at 1.91 Å. At a charge of +1, with two unpaired electrons and 83% of the atoms' spin on two O, it has 6 O at 2.13 to 2.28 Å, where Al had 6 O at 1.91 Å.", "The defect's own relaxation in DD-RSH-CAM gained 1.43 eV at +1, 0.07 eV at 0 and 0.02 eV at −1. With self-interaction taken out, the study in r²SCAN traps a hole 1.69 eV from the valence-band top, at a charge of 0. Methods can differ by half an eV or more on such a carrier, even on one structure.", "At a charge of 0 the defect can capture an electron from the conduction-band bottom, which frees 6.87 eV. The atoms then move, by 1.7 amu^½ Å in mass-weighted distance, and give 1.56 eV to phonons, so the emission peaks at 5.31 eV. Of that relaxation, 0.44 eV is the correction for the cell's size, mostly for the ions' polarisation beyond it. The motion and its forces are only those within the cell. By the forces that set off that motion, the phonons' mean energy is 73 meV, and so the Huang–Rhys factor is 21. That makes the band 0.79 eV wide at half its height in the cold, and 0.84 eV at 300 K. The two states' parabolas cross 4.5 eV up, which is the classical barrier to capture without light. Any error in DD-RSH-CAM's gap passes into these energies. Stiff modes rule the phonons' mean energy, so the Huang–Rhys factor is a lower bound. This hybrid's light, as it's calculated here, wasn't checked against measurement.", "No starting structure put a second hole into the first one's distortion, so a state with two may lie lower than any here, which would deepen its level or add one.", "In our tests on oxides of Zn, Cd or main-group metals, DD-RSH-CAM's gap was usually wider than the measured one, in nine of them by 0.7 eV on average. So this gap may be too wide, and levels may lie nearer one edge or both than is given.", "The search can miss holes that are trapped on separate anions, and the hybrid was given a further start for them only where its notes say so, on one choice of atoms. So a state with several holes may lie lower than any here, by some tenths of an eV or more, which would move or add levels on the valence band's side."]}, "run_times": ["HSE06 single point, with a search for lower states, in our DFT code, 2 runs (84 atoms): 97 to 163 s each on 8 vCPUs (AMD EPYC).", "HSE06 relaxation, with a search for lower states, in our DFT code, 6 runs (84 atoms): 75 to 2,767 s each on 8 vCPUs (AMD EPYC, Intel Xeon).", "HSE06 band edges of the host in our DFT code (14 atoms): 12 s on 16 vCPUs (AMD EPYC).", "HSE06 relaxation of the host's own cell in our DFT code (14 atoms): 20 s on 8 vCPUs (AMD EPYC).", "HSE06 band edges of the host in our DFT code (14 atoms): 80 s on 8 vCPUs (Intel Xeon).", "DD-RSH-CAM single point, with a search for lower states, in our DFT code, 2 runs (84 atoms): 121 to 335 s each on 8 vCPUs (AMD EPYC).", "DD-RSH-CAM relaxation, with a search for lower states, in our DFT code, 6 runs (84 atoms): 305 to 3,123 s each on 8 vCPUs (AMD EPYC, Intel Xeon).", "DD-RSH-CAM band edges of the host in our DFT code (14 atoms): 18 s on 16 vCPUs (AMD EPYC).", "DD-RSH-CAM relaxation of the host's own cell in our DFT code (14 atoms): 108 s on 8 vCPUs (Intel Xeon).", "DD-RSH-CAM band edges of the host in our DFT code (14 atoms): 52 s on 8 vCPUs (AMD EPYC).", "HSE06 single point of a reference in our DFT code, 2 runs (1 atoms): 11 to 13 s each on 8 vCPUs (AMD EPYC).", "r²SCAN single point, with a search for lower states, in our DFT code, 3 runs (84 atoms): 31 to 57 s each on 8 vCPUs (AMD EPYC, Intel Xeon).", "r²SCAN single point of a reference in our DFT code, 2 runs (1 atoms): 3 s each on 8 vCPUs (AMD EPYC)."]}